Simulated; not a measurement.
{"formula": "Ni2Pd3Pt2", "space_group": "C2/m", "property": "magnetocrystalline anisotropy and orbital moments", "method": {"name": "r²SCAN with spin–orbit coupling, in the projected form, by second variation, summed by tetrahedra, without the spins' canting", "program": "dft", "known_error": "On 20 ferromagnetic metals in our tests, given their measured structures and orders, it had the measured easy direction for 16 and the anisotropy constant within a factor of two for 10, but another order can reverse its sign. r²SCAN has no unique form for spins that can tilt. On 60 random magnets with small cells, in the DFT code but with smearing, older PAW data and coarser k-meshes, the spin–orbit part in its multicollinear form, which we trust less, differed from the projected form's by a median of 21%, and had the other sign for 6."}, "notes": ["The anisotropy field is 2K/M, the magnetic hardness is √(K/μ₀M²), and the bound on the energy product is for a coercivity as large as that field.", "With so heavy an element, second variation can be a third off a self-consistent result.", "The anisotropy is for 0 K, and includes the dipolar energy. We haven't tested the orbital moments against measurements.", "An element's sites are numbered as they come in the structure.", "The remaining notes are on the crystal's structure and ground state.", "r²SCAN can give a metal moments that are too large, or that the real one lacks, and can choose the wrong order."], "values": {"anisotropy_constant_MJ_per_m3": 2.41, "anisotropy_energy_meV_per_magnetic_atom": 0.74, "easy_axis": "[0.10 0 1]", "hard_axis": "[1 0 0.06]", "direction_is_clear_of_the_k_point_error": true, "anisotropy_field_T": 14, "magnetic_hardness_parameter": 3.92, "bound_on_the_energy_product_kJ_per_m3": 39, "spin_magnetisation_T": 0.44, "orbital_moments_μB": {"spins along [0.10 0 1]": {"Ni": 0.041, "Pd1": -0.004, "Pd2": 0.005, "Pt": 0.136}, "spins along b": {"Ni": 0.041, "Pd1": 0.012, "Pd2": 0.011, "Pt": 0.119}}}, "structure": {"cell": {"a": 8.45, "b": 3.861, "c": 6.127, "beta": 100.1}, "sites": [["Ni", "4i", 0.2849, 0, 0.8548], ["Pd", "2a", 0, 0, 0], ["Pd", "4i", 0.143, 0, 0.433], ["Pt", "4i", 0.4202, 0, 0.2684]], "relaxed_in": "r²SCAN", "starting_structure": "a calculated one from the Alexandria database"}, "ground_state": {"method": "r²SCAN", "program": "dft", "energy_above_hull_meV_per_atom": 35, "magnetic_order": "ferromagnetic"}, "notes_on_the_results": {"notes": ["Spin–orbit coupling is added to the collinear state by second variation. In r²SCAN the spin moments within atomic spheres are Ni 1.18, Pd1 0.30, Pd2 0.26, Pt 0.38 μB. The magnetic atoms are taken to be those of Ni.", "The easiest direction is [0.10 0 1]. Spins along b cost 0.74 meV per magnetic atom more, and along [1 0 0.06], the hardest, 1.03. The barrier between the first two is K = 2.41 MJ/m³, to within about 0.32 from the k-points and how they are summed.", "In meV per magnetic atom, the energy along b less that along [0.10 0 1] is made of +0.55 from spin–orbit coupling in second variation with smearing, +0.20 from removing the smearing and +0.00 from the dipolar fields between the atoms (without a sample's shape). Half the change in each element's spin–orbit energy is Ni +0.07, Pd −0.24, Pt +0.68. That splits what two elements cause together equally between them, and would add up to the first part if second order were exact.", "Orbital moments are means over a site's atoms, projected on orthogonalised (Löwdin) atomic orbitals, in second variation, and positive where parallel to the atom's spin.", "The dipolar part is summed over the spin density of the run without spin–orbit coupling. It leaves out each atom's field on itself, taking an atom to be all the points that lie nearest to it.", "In its projected form, r²SCAN sees the spin density only along the direction that is being tested, so a tilt of the spins away from that direction has no exchange field. Symmetry lets the spins cant when they lie along some of these directions. The projected form leaves out the energy of that canting, which can exceed the whole anisotropy, and reverse its sign.", "The finest k-mesh has 10,800 points. The directions' energies are summed on it by tetrahedra, which have no smearing but converge more slowly with the k-mesh. The density, the spin and orbital moments and the elements' shares have a Gaussian smearing of 0.1 eV. The PAW data and the cutoff, of 627 eV, are the defaults of the DFT code."]}, "run_times": {"this_property": ["r²SCAN single point (7 atoms, 400 k-points, spin-polarised): 2.2 min on 4 vCPUs (Intel Xeon).", "NumPy and SciPy, dipolar sum over the spin density: 9 s on 4 vCPUs (Intel Xeon).", "r²SCAN single point with force-theorem magnetic anisotropy, continued from the converged state, 2 runs (7 atoms, 400 k-points, spin-polarised): 17 min (3,200-point k-mesh for the non-self-consistent bands) and 42 min (10,800-point k-mesh for the non-self-consistent bands) on 4 vCPUs (Intel Xeon).", "Together these used 4.1 vCPU-hours."]}}